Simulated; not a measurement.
{"formula": "C13H23N3O3", "space_group": "P1", "property": "relaxed structure and formation energy", "method": {"name": "r²SCAN+rVV10", "program": "dft", "known_error": "On molecular and organic crystals with hydrogen in our tests, none with a Hubbard U, it put 14 formation energies 0.1 eV per atom below their measured enthalpies, and made volumes 5% too small, on average. Its competing phases and elements may have used any of our builds. Put on one zero, their energies agreed within 0.13 meV per atom in nine of ten, but about one magnetic run in fifty ended in another state."}, "notes": ["The hull is built from a list of measured and predicted phases of these elements, in the same method. Most of those were relaxed by a learned potential and then loosely by DFT, which in a few left the potential's cell as it was.", "The formation energy leaves out zero-point energy, which matters with so much hydrogen, and in our tests those of compounds rich in N–H bonds lay 0.06 to 0.19 eV per atom below their measured enthalpies.", "The cohesive energy is relative to free atoms, and not to free molecules.", "An organic compound can lie far above the hull and still keep, since its bonds change only over high barriers.", "The groups are judged by their atoms' distances, and leave out bonds to metals.", "A label such as C1 counts that element's sites, in the structure's order.", "The formation energy is relative to graphite, H₂ molecules, O₂ molecules and N₂ molecules.", "Our list of phases has no other structure of this formula, so none was compared.", "In a crystal of molecules, the gap in r²SCAN+rVV10 was typically 35 to 45% narrower than by G₀W₀ in our tests."], "structure": {"cell": {"a": 5.677, "b": 7.832, "c": 9.093, "alpha": 115.34, "beta": 98.61, "gamma": 101.73}, "sites": [["C", "1a", 0, 0, 0], ["C", "1a", -0.0052, 0.877, 0.8143], ["C", "1a", 0.0041, 0.5841, 0.5739], ["C", "1a", 0.0489, 0.5724, 0.8385], ["C", "1a", 0.0238, 0.381, 0.5478], ["C", "1a", 0.1586, 0.4216, 0.7233], ["C", "1a", 0.2683, 0.0694, 0.1102], ["C", "1a", 0.417, 0.7599, 0.3295], ["C", "1a", 0.457, 0.0722, 0.5704], ["C", "1a", 0.5303, 0.5959, 0.2416], ["C", "1a", 0.7536, 0.5659, 0.4714], ["C", "1a", 0.8179, 0.8841, 0.0576], ["C", "1a", 0.9204, 0.1815, 0.0166], ["H", "1a", 0.0427, 0.2708, 0.9775], ["H", "1a", 0.1588, 0.6603, 0.5442], ["H", "1a", 0.1645, 0.6602, 0.968], ["H", "1a", 0.1276, 0.2887, 0.7386], ["H", "1a", 0.1247, 0.3228, 0.4541], ["H", "1a", 0.2819, 0.1756, 0.2398], ["H", "1a", 0.3279, 0.9479, 0.1148], ["H", "1a", 0.2822, 0.0125, 0.5921], ["H", "1a", 0.3989, 0.1427, 0.0631], ["H", "1a", 0.359, 0.4869, 0.7474], ["H", "1a", 0.4239, 0.1576, 0.5051], ["H", "1a", 0.3867, 0.4581, 0.2033], ["H", "1a", 0.5943, 0.1704, 0.6914], ["H", "1a", 0.5615, 0.5994, 0.1271], ["H", "1a", 0.6326, 0.8171, -0.032], ["H", "1a", 0.7208, 0.9107, 0.5332], ["H", "1a", 0.7305, 0.137, 0.9387], ["H", "1a", 0.8002, 0.9861, 0.1802], ["H", "1a", 0.8827, 0.7702, 0.0735], ["H", "1a", 0.9253, 0.2732, 0.1481], ["H", "1a", 0.8647, 0.4982, 0.8411], ["H", "1a", 0.8366, 0.278, 0.5064], ["H", "1a", 0.9252, 0.6594, 0.3228], ["O", "1a", 0.201, 0.7439, 0.2621], ["O", "1a", 0.5584, 0.5147, 0.5054], ["O", "1a", 0.9703, 0.9482, 0.7163], ["N", "1a", 0.0222, 0.6944, 0.7552], ["N", "1a", 0.5568, 0.9152, 0.4744], ["N", "1a", 0.759, 0.6042, 0.3407]], "relaxed_in": "r²SCAN+rVV10", "before_relaxation": {"source": "a measured one from the Crystallography Open Database", "space_group": "P1", "cell": {"a": 5.843, "b": 7.967, "c": 9.173, "alpha": 114.83, "beta": 97.04, "gamma": 99.45}, "sites": [["C", "1a", 0, 0, 0], ["C", "1a", 0.0046, 0.8788, 0.8179], ["C", "1a", 0.0388, 0.5953, 0.5894], ["C", "1a", 0.0756, 0.5858, 0.8517], ["C", "1a", 0.0814, 0.4021, 0.5704], ["C", "1a", 0.2007, 0.443, 0.7425], ["C", "1a", 0.253, 0.0617, 0.1047], ["C", "1a", 0.4541, 0.7485, 0.3342], ["C", "1a", 0.464, 0.0562, 0.5566], ["C", "1a", 0.5846, 0.5935, 0.2565], ["C", "1a", 0.7982, 0.571, 0.4862], ["C", "1a", 0.8336, 0.8922, 0.0651], ["C", "1a", 0.9189, 0.1779, 0.0137], ["H", "1a", 0.0235, 0.2455, 0.9729], ["H", "1a", 0.1621, 0.6509, 0.5604], ["H", "1a", 0.1736, 0.6629, 0.9614], ["H", "1a", 0.1763, 0.3282, 0.7573], ["H", "1a", 0.1837, 0.3578, 0.4937], ["H", "1a", 0.2533, 0.1429, 0.2171], ["H", "1a", 0.3056, 0.951, 0.0977], ["H", "1a", 0.3309, 0.0092, 0.5923], ["H", "1a", 0.3582, 0.1297, 0.0644], ["H", "1a", 0.3698, 0.4976, 0.7654], ["H", "1a", 0.4111, 0.1082, 0.4848], ["H", "1a", 0.4795, 0.4712, 0.2268], ["H", "1a", 0.579, 0.1538, 0.6505], ["H", "1a", 0.6179, 0.5941, 0.1557], ["H", "1a", 0.6749, 0.855, 0.0012], ["H", "1a", 0.6901, 0.8989, 0.5074], ["H", "1a", 0.7601, 0.1412, 0.9501], ["H", "1a", 0.8363, 0.9732, 0.1781], ["H", "1a", 0.8852, 0.7808, 0.0569], ["H", "1a", 0.922, 0.2587, 0.1268], ["H", "1a", 0.9246, 0.5219, 0.8595], ["H", "1a", 0.9325, 0.3068, 0.532], ["H", "1a", 0.9381, 0.6479, 0.3384], ["O", "1a", 0.2477, 0.7255, 0.267], ["O", "1a", 0.6138, 0.517, 0.5193], ["O", "1a", 0.979, 0.945, 0.7192], ["N", "1a", 0.0416, 0.7019, 0.7653], ["N", "1a", 0.571, 0.9016, 0.4694], ["N", "1a", 0.8046, 0.6093, 0.3575]]}}, "values": {"formation_energy_eV_per_atom": -0.287, "energy_above_hull_meV_per_atom": 111, "cohesive_energy_eV_per_atom": 4.5, "band_gap_eV": 4.96, "gap_is_direct": false, "least_direct_gap_eV": 5.06, "density_g_per_cm3": 1.3, "volume_Å3_per_atom": 8.21, "magnetic_order": "none", "covalent_groups_of_non_metals_per_formula_unit": {"C13H23N3O3": 1}, "dimensions_of_bonding": 0, "is_polar": true, "nearest_neighbours_Å": {"H–N": 1.02, "C–H": 1.09, "C–O": 1.23, "C–N": 1.33, "C–C": 1.52}, "neighbours": {"C1": "4 C (2 at 1.53 and 2 at 1.54 Å)", "C2, C8 and C11": "1 O at 1.23 to 1.24 Å, 1 N at 1.33 to 1.35 Å (O–C–N 119 to 123°) and 1 C at 1.52 to 1.54 Å", "C3": "1 H at 1.09 Å, 1 N at 1.47 Å and 2 C at 1.52 and 1.53 Å", "C4 and C10": "2 H at 1.09 to 1.10 Å (108° apart), 1 N at 1.44 to 1.47 Å and 1 C at 1.52 Å (N–C–C 103 to 116°)", "C5 and C6": "2 H at 1.09 Å (109° apart) and 2 C at 1.52 to 1.53 Å (C–C–C 103 to 104°)", "C7, C12 and C13": "3 H at 1.09 Å and 1 C at 1.53 to 1.54 Å", "C9": "3 H at 1.09 Å and 1 N at 1.45 Å", "H1, H2, H3, H4, H5, H6, H7, H8, H9, H10, H11, H12, H13, H14, H15, H17, H18, H19, H20, H21 and H22": "1 C at 1.09 to 1.10 Å", "H16 and H23": "1 N at 1.02 Å, facing 1 O at 1.83 to 1.89 Å (N–H···O 157 to 173°)", "O1, O2 and O3": "1 C at 1.23 to 1.24 Å", "N1": "3 C (1 at 1.35 and 2 at 1.47 Å)", "N2 and N3": "1 H at 1.02 Å and 2 C at 1.33 to 1.45 Å (C–N–C 119 to 121°)"}, "lowest_mixture_of_other_formulas": [{"formula": "NH3·H2O", "space_group": "Pbca", "share_of_atoms": 0.5, "formation_energy_eV_per_atom": -0.675}, {"formula": "C", "share_of_atoms": 0.262}, {"formula": "CH4", "space_group": "I-43m", "share_of_atoms": 0.238, "formation_energy_eV_per_atom": -0.258, "structure_is_from": "the Materials Project"}], "energy_above_that_mixture_meV_per_atom": 111}, "measured": ["The calculation began from the structure of COD 7151304 (Sengupta et al., Organic & Biomolecular Chemistry, 2006, doi:10.1039/b609863k).", "Measured: volume 8.89 Å³/atom (293 K, diffraction)."], "notes_on_the_results": {"notes": ["DFT reaches this structure both by itself and after a learned potential has taken the relaxation's first steps. No distortion of lower symmetry was looked for, except any that an order of spins or orbitals brings, so the crystal may be unstable against one.", "Its volume ends 8% smaller than in the measured structure from which it began. The calculation leaves out thermal and zero-point expansion.", "The strongest bonds, judged by their lengths, form separate C₁₃H₂₃O₃N₃ groups, and the shortest contact between those is H–O at 1.83 Å. Between atoms other than H it is O–N at 2.85 Å.", "No moments survive from a start with parallel spins.", "The band gap is indirect, from a point near k = (0.04, −0.38, 0.6) to the zone-boundary point k = (0.5, 0, 0). The least direct gap lies at a point near k = (0.14, −0.2, 0.28). Here k is in the reciprocal axes of the conventional cell."]}, "run_times": {"relaxation_and_ground_state": ["The learned potential PET-MAD, first guess at the structure, which DFT may not use (42 atoms): 3.7 min on 4 vCPUs (AMD EPYC).", "r²SCAN+rVV10 single point, 2 runs (42 atoms, 36 k-points, spin-polarised): 12 to 17 s each on 16 vCPUs (AMD EPYC).", "r²SCAN+rVV10 relaxation, 4 runs (42 atoms): from 16 s (24 k-points, 7 steps) to 37 s (36 k-points, 13 steps) on 16 vCPUs (AMD EPYC), summing to 1.7 min.", "r²SCAN+rVV10 single point with band energies, 3 runs (42 atoms, 36 k-points): from 14 s (bands at 30 k-points) to 21 s (bands at 150 k-points) on 16 vCPUs (AMD EPYC), summing to 52 s.", "Together these used 64 vCPU-minutes."]}}